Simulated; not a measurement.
{"formula": "(NH4)2S2O8", "space_group": "P2_1/c", "property": "lattice thermal conductivity", "of": {"temperature_K": 600}, "method": {"name": "the phonons' Boltzmann equation with three-phonon, four-phonon and isotope scattering, and wave-like tunnelling between branches, on forces from r²SCAN+rVV10", "program": "The DFT code, phono3py 4.13 and FourPhonon 1.3, with our own scripts for the force constants", "known_error": "In our tests near 300 K, some in PBEsol, crystals that were too anharmonic for this method or had imaginary modes came out at 0.3 to 4 times the measured value."}, "notes": ["An element's sites are numbered in the order in which the structure lists them.", "Wavevectors q are in the reciprocal axes of the conventional cell.", "The remaining notes are on the crystal's structure and ground state.", "In a crystal of molecules, the gap in r²SCAN+rVV10 was typically 35 to 45% narrower than by G₀W₀ in our tests."], "caution": "Some of these results are doubtful; see the notes after them.", "structure": {"cell": {"a": 6.157, "b": 7.791, "c": 9.379, "beta": 126.75}, "sites": [["N", "4e", 0.0678, 0.1121, 0.3403], ["H", "4e", 0.0459, 0.7085, 0.2476], ["H", "4e", 0.0582, 0.5159, 0.1739], ["H", "4e", 0.1939, 0.0627, 0.3133], ["H", "4e", 0.1774, 0.1569, 0.4686], ["S", "4e", 0.4253, 0.6503, 0.6388], ["O", "4e", 0.2404, 0.5921, 0.6747], ["O", "4e", 0.291, 0.1602, 0.7073], ["O", "4e", 0.3369, 0.7045, 0.0203], ["O", "4e", 0.4087, 0.0193, 0.0253]], "relaxed_in": "r²SCAN+rVV10", "starting_structure": "a measured one from the Crystallography Open Database"}, "values": {"conductivity_W_per_m_K": null}, "ground_state": {"method": "r²SCAN+rVV10", "program": "dft", "energy_above_hull_meV_per_atom": 126, "magnetic_order": "none"}, "notes_on_the_results": {"notes": ["The conductivity isn't settled, since at 600 K the calculated widths of its phonons are on average 71.0% of their frequencies, counting none as over 100%, and we trust this perturbation theory only up to 8%. Without four-phonon scattering, whose calculated rates are unsure once they are so high, the mean width would be 14.8%. The fitted force constants give no imaginary phonon.", "Much of the heat would pass by tunnelling between modes, which this method overestimates in a crystal of weakly bound layers, chains or molecules. The solution itself came to 3.52 W/(m K), as a mean over directions. That and the figures below may be far off, and count as no values. In our tests, crystals that were too anharmonic mostly came out at 0.4 to 0.9 times their measured conductivities, but CuI at 4 times. The force constants were fitted to the forces in 70 randomly displaced supercells, with Born charges found by perturbation theory with r²SCAN.", "By direction, the solution came to 3.56 W/(m K) along a, 3.19 along b and 3.56 along c, and its principal values are 3.19, 3.48 and 3.88. The lowest lies along b. The lowest isn't settled, since much of it is tunnelling between modes, which this method overestimates across weakly bound layers or chains. The middle principal value, 3.48, may be too high, since 99% of it is tunnelling between modes, which this method overestimates across weakly bound chains or molecules.", "The heat capacity is 3.10 MJ/(m³ K). In displacements as large as classical thermal motion's, the cubic forces are 21% of the harmonic ones. The strongest bonds set that figure, which says little of a loosely held atom. Over all the modes, most of which carry little heat, the phonons' widths are on average 71.0% of their frequencies, and would be 14.8% without four-phonon scattering. Four-phonon collisions make 78% of the scattering of those that carry the heat.", "Half of the heat is carried by phonons below 53 cm⁻¹, and nine tenths below 1251, in a spectrum that reaches 3463 and whose widest gap runs from 1729 to 3280. Half is carried by free paths of over 0.23 nm, in modes that hold 0.64% of the heat capacity. Half is carried by phonons that are faster than 2.1 km/s, and half by those that live longer than 0.15 ps. These medians follow whichever modes still carry the heat, so more scattering can raise them.", "By frequency, in steps of 200 cm⁻¹ from zero, the shares of the heat are 61, 1, 5, 18, 0, 1 and 14%. By branch, counted from the lowest at each wavevector, the first 6 carry 14, 28, 10, 1, 1 and 1%, and the other 114 together 44%.", "These are the 8 modes with the largest shares of the heat on this mesh of 105 wavevectors, each with its number of equivalent wavevectors, its frequency, speed and lifetime, and their joint share: branch 2 at q = (0, 1/5, 0), ×2, 28 cm⁻¹, 3.2 km/s, 0.47 ps, 7.4%; branch 2 at q = (1/7, 1/5, 0), ×4, 35 cm⁻¹, 2.8 km/s, 0.27 ps, 6.4%; branch 3 at q = (0, 1/5, 0), ×2, 34 cm⁻¹, 3.8 km/s, 0.24 ps, 5.6%; branch 2 at q = (1/7, 1/5, −1/3), ×4, 43 cm⁻¹, 2.6 km/s, 0.18 ps, 4.4%; branch 1 at q = (0, 1/5, 0), ×2, 17 cm⁻¹, 2.1 km/s, 0.51 ps, 3.4%; branch 2 at q = (1/7, 0, 0), ×2, 26 cm⁻¹, 2.8 km/s, 0.23 ps, 3.4%; branch 2 at q = (1/7, 0, −1/3), ×2, 34 cm⁻¹, 2.5 km/s, 0.18 ps, 2.7%; branch 3 at q = (1/7, 0, 0), ×2, 44 cm⁻¹, 4.3 km/s, 0.08 ps, 2.6%. The modes nearest Γ also stand for the longer waves that the mesh misses, so their shares, and those of the lowest frequencies, depend on the mesh. The four-phonon rates are sampled at random, so the lifetime and share of a mode that is scattered mostly that way can be far off.", "It would be 6% higher without four-phonon scattering, the same with one isotope of each element, and the same by relaxation times, which treat every collision as resisting the flow. Tunnelling between modes gives 99% of it, or 3.5 W/(m K), which is left out of the shares of the heat above. In grains of 100 nm, whose walls scatter every phonon, it is 3.52 W/(m K), or 100% as much. That includes 3.5 W/(m K) of tunnelling, which was calculated again with the walls' scattering added to the modes' widths. Of the heat in those grains, tunnelling aside, half is carried below 53 cm⁻¹ and nine tenths below 1251, and the lowest three branches carry 52%. Tunnelling isn't calculated again for the mean values without four-phonon scattering and with one isotope of each element, but is held at 3.5 W/(m K).", "By the fitted force constants, the lowest optical mode at Γ is 59 cm⁻¹, with 70% of its kinetic energy on O (36% on O4 and 16% on O2) and 16% on S; and the lowest mode of the waves that double the cell, at q = (1/2, 0, 0), is 42 cm⁻¹, with 73% of its kinetic energy on O (39% on O3 and 16% on O4) and 19% on S. A mode can be low because its atoms are heavy, so these shares needn't show which atom is held most loosely.", "At 600 K its phonons are strongly damped. Heat then also shifts their frequencies, which is left out, and can change the value by a third or more. The widths and the four-phonon share may be too high, and the conductivity too low, since the crystal has stiff bonds, with phonons up to 3463 cm⁻¹, and where such bonds swing, as in a molecular ion, this method can overstate four-phonon scattering. Hydrogen's zero-point motion is large, and its effect on the force constants is left out. In our test, r²SCAN gave LiH 1.5 times its measured conductivity, and NaH 3 times a pressed pellet's.", "A separate calculation of its harmonic spectrum, by frozen waves, found no imaginary mode at its own wavevectors."]}, "run_times": {"this_property": ["Drawing of randomly displaced supercells: 7 s on 4 vCPUs (AMD EPYC).", "r²SCAN+rVV10 single point, 74 runs: from 6 s (200 atoms, 2 k-points) to 62 s (200 atoms, 4 k-points) on 16 vCPUs, summing to 26 min.", "r²SCAN DFPT permittivity and Born charges with their ground state (40 atoms, 36 k-points, further k-points of its own for the field's response): 21 s on 16 vCPUs (Intel Xeon).", "phono3py and FourPhonon, phonon Boltzmann transport with three-phonon scattering and randomly sampled four-phonon processes, after a fit of force constants to given forces (40 atoms, 105 three-phonon q-points): 16 min on 16 vCPUs (AMD EPYC).", "Together these used 11 vCPU-hours."]}}